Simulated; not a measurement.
{"conductor": "Rh (fcc)", "boundary": "Σ33 (441)[1-10] symmetric tilt boundary", "disorientation_deg": 20.1, "series": ["The resistance of grain boundaries in Rh (fcc): symmetric tilt about [1-10]", "The resistance of the Σ33 (441)[1-10] symmetric tilt boundary in cubic conductors"], "method": "Landauer transmission at zero bias between two semi-infinite perfect crystals, from plane-wave PAW DFT in our DFT code, in r²SCAN, PBEsol and LAK (the meta-GGA of Lebeda, Aschebrock and Kümmel), all on one structure. The junction's potential comes from a slab of 163 atoms, with about 15 Å or more of each crystal, k-points that span 38 Å or more, a Gaussian smearing of 0.1 eV and no search for lower electronic states. The program then solved that slab again with Fermi–Dirac occupations at 300 K, on k-points that it chose for an error of 1% in the resistance (96 inequivalent ones in r²SCAN, where the table of runs counts the first run's). Each crystal's potential comes from a bulk run of its own. The plane waves fade out smoothly around 450 eV in r²SCAN, 360 eV in PBEsol and 570 eV in LAK. The conductance per area, G, is averaged over the electrons' energies at 300 K, with the atoms at rest, and is summed over 195 inequivalent k-points in r²SCAN, which the program refined. With G₁ and G₂ the perfect crystals' ballistic conductances, the specific resistance is 1/G − (1/G₁ + 1/G₂)/2, a formula that takes the arriving electrons' directions to be randomised. 1 fΩ m² is 10⁻¹⁵ Ω m².", "structure_found_by": "The clean boundary is flat, ordered and at 0 K. 5,279 trials on interatomic potentials, ranked by the learned potential PET-MAD, proposed its forms. r²SCAN relaxed the best in a periodic bicrystal, whose boundaries are about 12 Å apart, and this is the lowest that ended soundly, or the simplest that ties with it. It was then set between two perfect crystals at r²SCAN's lattice, which were held at the offset of that bicrystal's grains, and r²SCAN relaxed the 24 Å between them again, in a slab with about 7 Å or more of each.", "tests": "On 15 ordered grain boundaries in 11 conductors, 25 Å of each crystal in the slab changed the resistance by at most 0.5%. Relaxing a region about 10 Å thicker around each of those boundaries changed its resistance by at most 2%. As a second code, SIESTA with TBtrans repeated 200 of our smaller ordered boundaries in PBEsol, on the same structures and by the same formula. Of those, 95 had a guest, and 183 were drawn at random. It gave no result on 2 more. Our DFT code's whole resistance differed from SIESTA's by a median 1.3%, and by at most 20%.", "lab_check": "This method missed its lab check. As a share of what measured polycrystals show for each boundary crossed, which is itself uncertain by up to twofold, the median resistance of clean coincidence boundaries was about 90% in Al, 20% in Cu and 20% in Ni. Against less certain measurements it was about 50% in Au and 80% in Mo. Aluminium's coherent twin resisted 9 times as much as in its one measurement, in each of two programs. Earlier studies by this method missed too, as real boundaries in bulk metals resisted more than the calculated ones.", "doubts": ["Some of these results are doubtful; see the notes after them."], "results": {"r²SCAN": {"specific_resistance_fOhm_m2": 0.397, "conductance_per_fOhm_m2": 1.202, "perfect_crystal's_ballistic_conductance_per_fOhm_m2": 2.3, "percent_of_channels_reflected": 47.7, "program's_estimate_of_the_k_sum's_error_in_the_conductance_percent": 0.9}, "PBEsol": {"specific_resistance_fOhm_m2": 0.407, "conductance_per_fOhm_m2": 1.186, "perfect_crystal's_ballistic_conductance_per_fOhm_m2": 2.29, "percent_of_channels_reflected": 48.2, "program's_estimate_of_the_k_sum's_error_in_the_conductance_percent": 0.9}, "LAK": {"specific_resistance_fOhm_m2": 0.386, "conductance_per_fOhm_m2": 1.225, "perfect_crystal's_ballistic_conductance_per_fOhm_m2": 2.32, "percent_of_channels_reflected": 47.3, "program's_estimate_of_the_k_sum's_error_in_the_conductance_percent": 0.9}}, "range_across_methods_as_percent_of_their_mean": 5.2, "resistivity_that_one_such_boundary_across_a_line_every_10_nm_would_add_uOhm_cm": {"r²SCAN": 3.97, "PBEsol": 4.07, "LAK": 3.86}, "copper_calculated_likewise": {"boundary": "Σ33 (441)[1-10] symmetric tilt boundary", "specific_resistance_fOhm_m2": {"r²SCAN": 0.216, "PBEsol": 0.214, "LAK": 0.224}, "this_boundary's_over_that": {"r²SCAN": 1.8, "PBEsol": 1.9, "LAK": 1.7}}, "the_boundary": {"about": "In r²SCAN, for the clean boundary in the periodic bicrystal. A bond joins atoms within 3.24 Å. An atom is disturbed if its neighbours lie, as a root mean square, over a tenth of the shortest bond from their places in either grain. The grains are distorted even in their middles, so the bicrystal's two boundaries interact. ", "lattice_constants_A": [3.801, 3.801, 3.801], "energy_J_m2": 1.396, "excess_volume_A3_per_A2": 0.23, "repeat's_area_A2": 41.5, "the_boundary's_plane_is": "no mirror or glide plane", "disturbed_atoms_per_nm2": 48.2, "net_bonds_missing_per_nm2": 14.5, "shortest_distances_A": {"bicrystal": {"Rh–Rh": 2.4}, "bulk": {"Rh–Rh": 2.69}}}, "its_electrons": {"method": "r²SCAN", "percent_reflected_at_0.15_eV_below_the_Fermi_level_at_it_and_0.15_eV_above": [48, 48, 47], "least_and_most_Bader_charge_e": {"between_the_crystals": {"Rh": [-0.03, 0.04]}, "in_the_lower_crystal": {"Rh": 0.0}}}, "structure": {"repeat_in_the_plane_A": [[2.6874, 0.0, 0.0], [0.0, 15.4382, 0.0]], "lower_crystal": {"fills_the_heights_below_A": 0.39, "vectors_A": [[-2.6874, 0.0, 0.0], [0.0, -15.4382, 0.0], [1.3437, 5.8478, 0.3308]], "atoms_A": [["Rh", 2.016, 6.691, 6.179]]}, "atoms_between_A": [["Rh", 0.672, 15.35, 0.552], ["Rh", 2.016, 5.745, 0.875], ["Rh", 0.672, 11.608, 1.204], ["Rh", 2.016, 2.018, 1.553], ["Rh", 0.672, 7.851, 1.867], ["Rh", 2.016, 13.725, 2.204], ["Rh", 0.672, 4.114, 2.551], ["Rh", 2.016, 9.966, 2.846], ["Rh", 0.672, 0.388, 3.202], ["Rh", 2.016, 6.212, 3.521], ["Rh", 0.672, 12.088, 3.828], ["Rh", 2.016, 2.475, 4.215], ["Rh", 0.672, 8.322, 4.488], ["Rh", 2.016, 14.191, 4.851], ["Rh", 0.672, 4.567, 5.202], ["Rh", 2.016, 10.451, 5.467], ["Rh", 0.672, 0.848, 5.878], ["Rh", 2.016, 6.662, 6.151], ["Rh", 0.672, 12.554, 6.47], ["Rh", 0.672, 8.827, 7.079], ["Rh", 2.016, 2.936, 6.89], ["Rh", 2.016, 14.65, 7.51], ["Rh", 2.016, 10.934, 8.093], ["Rh", 0.672, 5.016, 7.905], ["Rh", 0.672, 1.272, 8.565], ["Rh", 2.016, 7.17, 8.664], ["Rh", 0.672, 13.027, 9.119], ["Rh", 2.016, 3.342, 9.53], ["Rh", 0.672, 9.257, 9.704], ["Rh", 2.016, 15.15, 10.239], ["Rh", 2.016, 11.309, 10.737], ["Rh", 0.672, 6.811, 10.808], ["Rh", 0.672, 4.412, 11.47], ["Rh", 0.672, 1.766, 11.511], ["Rh", 0.672, 13.366, 11.696], ["Rh", 2.016, 8.806, 11.963], ["Rh", 2.016, 15.35, 12.948], ["Rh", 2.016, 6.15, 13.002], ["Rh", 0.672, 10.825, 12.998], ["Rh", 2.016, 3.587, 13.564], ["Rh", 0.672, 8.105, 14.085], ["Rh", 0.672, 13.347, 14.181], ["Rh", 0.672, 1.597, 14.58], ["Rh", 0.672, 5.454, 15.216], ["Rh", 2.016, 11.305, 15.174], ["Rh", 2.016, 15.02, 15.703], ["Rh", 0.672, 9.275, 16.165], ["Rh", 2.016, 3.331, 16.224], ["Rh", 2.016, 7.077, 16.905], ["Rh", 0.672, 12.96, 16.787], ["Rh", 0.672, 1.264, 17.279], ["Rh", 0.672, 4.977, 17.902], ["Rh", 2.016, 10.863, 17.772], ["Rh", 2.016, 14.613, 18.36], ["Rh", 0.672, 8.707, 18.676], ["Rh", 2.016, 2.904, 18.934], ["Rh", 0.672, 12.503, 19.394], ["Rh", 2.016, 6.608, 19.597], ["Rh", 0.672, 0.821, 19.96], ["Rh", 2.016, 10.372, 20.351], ["Rh", 0.672, 4.525, 20.598], ["Rh", 2.016, 14.155, 20.991], ["Rh", 0.672, 8.257, 21.299], ["Rh", 2.016, 2.439, 21.619], ["Rh", 0.672, 12.022, 21.993], ["Rh", 2.016, 6.162, 22.26], ["Rh", 0.672, 0.342, 22.628], ["Rh", 2.016, 9.9, 22.961], ["Rh", 0.672, 4.074, 23.266], ["Rh", 2.016, 13.664, 23.616], ["Rh", 0.672, 7.797, 23.946], ["Rh", 2.016, 1.971, 24.273], ["Rh", 0.672, 11.548, 24.611]], "upper_crystal": {"fills_the_heights_above_A": 24.765, "vectors_A": [[2.6874, 0.0, 0.0], [0.0, 15.4382, 0.0], [-1.3437, -5.8478, 0.3308]], "atoms_A": [["Rh", 0.672, 8.747, 18.645]]}}, "notes_on_the_results": {"doubts": ["Few or none of the search's random starts led straight to this form, so a lower one may well exist.", "The bicrystal in which it was searched was distorted even in its grains' middles, so thicker grains may have another form."]}, "run_times": ["r²SCAN relaxation between two leads, in our DFT code (115 atoms): 21 s on one H200.", "r²SCAN transmission in our DFT code (163 atoms): 335 s on one H200.", "PBEsol transmission in our DFT code (163 atoms): 291 s on one H200.", "LAK transmission in our DFT code (163 atoms): 446 s on one H200."]}